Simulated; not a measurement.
{"formula": "Cs2BaPbSb2", "space_group": "Pmc2_1", "property": "relaxed structure and formation energy", "method": {"name": "r²SCAN+rVV10", "program": "dft"}, "notes": ["A learned potential took the relaxation's first steps, and DFT finished it. No distortion of lower symmetry was looked for, except any that an order of spins or orbitals brings, so the crystal may be unstable against one.", "The values with spin–orbit coupling rest on a further run, with no atom moved. All the others leave it out.", "The hull is built from a list of measured and predicted phases of these elements, in the same method. Most of those were relaxed by a learned potential and then loosely by DFT, which in a few left the potential's cell as it was.", "Without spin–orbit coupling, which lowers free atoms of Tl, Pb, Bi and Po, the cohesive energy is too high.", "A label such as Cs1 counts that element's sites, in the structure's order.", "The formation energy is relative to bcc Cs, bcc Ba, fcc Pb and rhombohedral Sb.", "Our list of phases has no other structure of this formula, so none was compared.", "Its two gaps alone don't show whether spin–orbit coupling has inverted the bands.", "Without spin–orbit coupling, the gap in r²SCAN+rVV10 of a compound of Pb, Bi or Po can be far wider than the real one, as it is in PbTe and Bi₂Te₃.", "With spin–orbit coupling a gap in r²SCAN+rVV10 is usually too narrow, unless the bands are inverted, so it needn't be nearer the real one than the gap without."], "caution": "Some of these results are doubtful; see the notes after them.", "structure": {"cell": {"a": 4.885, "b": 10.497, "c": 9.902}, "sites": [["Cs", "2a", 0, 0.1895, 0], ["Cs", "2b", 0.5, 0.0853, 0.3119], ["Ba", "2a", 0, 0.4455, 0.4246], ["Pb", "2b", 0.5, 0.2965, 0.7296], ["Sb", "2a", 0, 0.1625, 0.5957], ["Sb", "2b", 0.5, 0.4318, 0.1488]], "relaxed_in": "r²SCAN+rVV10", "before_relaxation": {"source": "a calculated one from the Alexandria database", "space_group": "Pmc2_1", "cell": {"a": 4.99, "b": 10.738, "c": 9.993}, "sites": [["Cs", "2a", 0, 0.1908, 0], ["Cs", "2b", 0.5, 0.0888, 0.3174], ["Ba", "2a", 0, 0.4411, 0.4245], ["Pb", "2b", 0.5, 0.2983, 0.7279], ["Sb", "2a", 0, 0.1628, 0.5968], ["Sb", "2b", 0.5, 0.4327, 0.1431]]}}, "values": {"formation_energy_eV_per_atom": -0.767, "energy_above_hull_meV_per_atom": 0, "cohesive_energy_eV_per_atom": 2.85, "band_gap_eV": 0.52, "gap_is_direct": false, "least_direct_gap_eV": 0.58, "density_g_per_cm3": 5.58, "volume_Å3_per_atom": 42.31, "magnetic_order": "none", "formation_energy_with_spin_orbit_eV_per_atom": -0.766, "band_gap_with_spin_orbit_eV": 0.29, "least_direct_gap_with_spin_orbit_eV": 0.42, "dimensions_of_bonding": 3, "is_polar": true, "nearest_neighbours_Å": {"Pb–Sb": 2.96, "Ba–Sb": 3.42, "Cs–Pb": 3.79, "Cs–Sb": 3.81}, "neighbours": {"Cs1": "2 Pb at 3.79 Å, 4 Sb (1 at 3.81, 2 at 3.82 and 1 at 4.01 Å), 1 Ba at 3.90 Å and 4 Cs (2 at 4.09 and 2 at 4.21 Å)", "Cs2": "5 Sb (2 at 3.81, 1 at 3.98 and 2 at 4.16 Å), 4 Cs (2 at 4.09 and 2 at 4.21 Å), 1 Pb at 4.09 Å and 2 Ba at 4.64 Å [1 more Pb at 4.69 Å]", "Ba": "5 Sb (1 at 3.42, 2 at 3.54 and 2 at 3.67 Å), 3 Cs (1 at 3.90 and 2 at 4.64 Å) and 4 Pb (2 at 4.13 and 2 at 4.19 Å)", "Pb": "3 Sb (1 at 2.96 and 2 at 3.11 Å), 3 Cs (2 at 3.79 and 1 at 4.09 Å) and 4 Ba (2 at 4.13 and 2 at 4.19 Å) [1 more Cs at 4.69 Å]", "Sb1": "2 Pb at 3.11 Å, 1 Ba at 3.42 Å and 6 Cs (3 at 3.81, 1 at 4.01 and 2 at 4.16 Å)", "Sb2": "1 Pb at 2.96 Å, 4 Ba (2 at 3.54 and 2 at 3.67 Å) and 3 Cs (2 at 3.82 and 1 at 3.98 Å)"}, "lowest_mixture_of_other_formulas": [{"formula": "Cs2PbSb", "space_group": "Imm2", "share_of_atoms": 0.533, "formation_energy_eV_per_atom": -0.526, "structure_is_from": "Alexandria"}, {"formula": "Ba5Sb4", "space_group": "Cmce", "share_of_atoms": 0.3, "formation_energy_eV_per_atom": -1.316, "structure_is_from": "the Materials Project"}, {"formula": "CsPbSb", "space_group": "Cmc2_1", "share_of_atoms": 0.1, "formation_energy_eV_per_atom": -0.469, "structure_is_from": "our own calculations"}, {"formula": "CsSb", "space_group": "P2_12_12_1", "share_of_atoms": 0.067, "formation_energy_eV_per_atom": -0.621, "structure_is_from": "the Materials Project"}], "energy_above_that_mixture_meV_per_atom": -3}, "notes_on_the_results": {"notes": ["With a gap as narrow as this crystal's, r²SCAN+rVV10 can put the wrong valley lowest, as it does in Ge.", "The relaxed crystal is itself among the listed phases, one from Alexandria.", "No moments survive from a start with parallel spins.", "The band gap is indirect, from a point near k = (0.11, 0.5, 0) to a point near k = (0, 0.25, 0). At their nearest, the two edges' k-points lie 0.20 Å⁻¹ apart. The least direct gap lies at a point near k = (0, 0.27, 0). Here k is in the reciprocal axes of the conventional cell."], "on_the_method": {"known_error": "On compounds with a large volume per atom in our tests, it missed measured formation enthalpies by 0.06 eV per atom and volumes by 1.7% on average. Its competing phases and elements may have used any of our builds. Put on one zero, their energies agreed within 0.13 meV per atom in nine of ten, but about one magnetic run in fifty ended in another state."}}, "run_times": {"relaxation_and_ground_state": ["The learned potential PET-MAD, first guess at the structure, which DFT may not use (12 atoms): 13 s on 4 vCPUs (AMD EPYC).", "r²SCAN+rVV10 single point, 2 runs (12 atoms, 24 k-points): 22 s and 35 s (spin-polarised) on 4 vCPUs (Intel Xeon).", "r²SCAN+rVV10 relaxation, 2 runs (12 atoms): 12 s (32 k-points, 7 steps) and 24 s (72 k-points, 2 steps) on 16 vCPUs.", "r²SCAN+rVV10 single point with band energies, 2 runs (12 atoms, 60 k-points): 21 s (bands at 15 k-points) and 30 s (bands at 69 k-points) on 16 vCPUs (Intel Xeon).", "r²SCAN+rVV10+SOC single point with band energies, 2 runs (12 atoms, 24 k-points): 31 s (bands at 14 k-points) and 58 s (with a search for the band edges over many further k-points) on 16 vCPUs (Intel Xeon).", "Together these used 52 vCPU-minutes."]}}